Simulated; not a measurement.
{"formula": "MgMnV(PO4)2F2", "space_group": "P-1", "property": "effective masses", "method": {"name": "r²SCAN+U without spin–orbit coupling or phonons, as the bare bands' conductivity masses, averaged over each edge's carriers at 300 K", "program": "The DFT code and BoltzTraP2 26.3.1"}, "notes": ["A carrier's mass is the harmonic mean over directions.", "The distance to the next band is the least at one k-point, among the states within 0.1 eV of the edge.", "The moments are held in their order, which a real crystal may have lost at 300 K. Another order, even of nearly the same energy, can halve or double a heavy mass.", "Values are capped at 50 mₑ. A heavier mass is only rough, and the interpolation's noise can make it far too light.", "These masses can depend strongly on the U, and with the same U two codes differed by a quarter in one of our tests. Real carriers in such a crystal may hop as small polarons, which are left out.", "The remaining notes are on the crystal's structure and ground state.", "In our tests on oxides, the gap in r²SCAN with a U missed measured ones by 0.5 eV on average, and was about as often too wide as too narrow.", "r²SCAN+U can choose the wrong magnetic order, or give one to a crystal that really has none."], "caution": "Some of these results are doubtful; see the notes after them.", "structure": {"cell": {"a": 5.205, "b": 5.374, "c": 7.269, "alpha": 69.09, "beta": 70.59, "gamma": 89.32}, "sites": [["Mg", "1a", 0, 0, 0], ["Mn", "1c", 0, 0.5, 0], ["V", "1f", 0.5, 0, 0.5], ["P", "2i", 0.389, 0.6331, 0.2519], ["O", "2i", 0.1764, 0.6901, 0.1443], ["O", "2i", 0.318, 0.2816, 0.9099], ["O", "2i", 0.3466, 0.3351, 0.3884], ["O", "2i", 0.346, 0.8175, 0.3823], ["F", "2i", 0.1693, 0.8909, 0.7505]], "relaxed_in": "r²SCAN+U (U = 1.7 eV on Mn and 1 eV on V)", "starting_structure": "a calculated one from the Materials Project"}, "values": {"electron_mass_mₑ": 15, "electron_masses_by_direction_mₑ": {"along [1−1−1]": 5.0, "at 22° from [110]": "over 50", "at 14° from [01−1]": "over 50"}, "electron_density_of_states_mass_mₑ": 18, "effective_density_of_conduction_states_at_300_K_per_cm3": 2e+21, "distance_to_the_next_conduction_band_of_its_spin_eV": 0.09, "hole_mass_mₑ": 1.9, "hole_masses_by_direction_mₑ": {"at 15° from a": 1.0, "along [1−1−1]": 1.7, "at 24° from [01−1]": "over 50"}, "hole_density_of_states_mass_mₑ": 3.6, "effective_density_of_valence_states_at_300_K_per_cm3": 1.7e+20, "distance_to_the_next_valence_band_of_its_spin_eV": 0.97}, "ground_state": {"method": "r²SCAN+U", "program": "dft", "energy_above_hull_meV_per_atom": 50, "magnetic_order": "antiferromagnetic"}, "notes_on_the_results": {"notes": ["Electrons: 4.98 mₑ along [1−1−1], 280 at 22° from [110] and 530 at 14° from [01−1], with a harmonic mean of 14.5. Their density-of-states mass, with all bands and valleys, is 18.5 mₑ. At the edge's own wavevector, the next band of its spin lies 0.25 eV higher. Among the states within 0.1 eV of the edge, that vertical distance falls to about 0.09 eV.", "Holes: 1.01 mₑ at 15° from a, 1.67 along [1−1−1] and 1600 at 24° from [01−1], with a harmonic mean of 1.89. Their density-of-states mass, with all bands and valleys, is 3.56 mₑ. At the edge's own wavevector, the next band of its spin lies 1.09 eV lower. Among the states within 0.1 eV of the edge, that vertical distance falls to about 0.97 eV.", "The gap of these bands, 0.45 eV, is well under HSE06's, 1.52, but HSE06 can overstate the gaps of such compounds, so either may be the nearer.", "The real crystal may be a metal, without these band edges.", "The magnetic cell is twice as large as the crystal's primitive cell. That folds the bands, so the next band can be the same one, brought from another wavevector."], "on_the_method": {"known_error": "We have no test on magnets or on bands as narrow as its electrons', whose masses depend strongly on the functional and the U, and whose real carriers often hop as small polarons."}}, "run_times": {"this_property": ["r²SCAN+U single point with band energies, 5 runs (30 atoms, 120 k-points, spin-polarised): from 42 s (bands at 82 k-points) to 2.0 min (bands at 320 k-points) on 16 vCPUs (AMD EPYC), summing to 7.7 min.", "BoltzTraP2, band interpolation and Boltzmann transport (30 atoms, 6 bands, 608 irreducible k-points): 7 s on 4 vCPUs (Intel Xeon).", "Together these used 2.1 vCPU-hours."]}}